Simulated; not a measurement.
{"formula": "BaSr3Zn2", "space_group": "P4mm", "property": "Bader charges", "method": {"name": "r²SCAN, with Bader's analysis of the density", "program": "our DFT code", "known_error": "In our tests on over 100 crystals, our DFT code's and VASP's mean charges of an element differed by 0.01 e in the median, and by about 0.3 e at most, in perchlorates, where our DFT code's match a calculation with all the electrons."}, "notes": ["Sites are numbered by element in the order of the structure's list, and are given only where an element's atoms differ by 0.05 e or more.", "A Bader charge is not an oxidation state: in a salt it's usually smaller, and in an alloy it also counts how the atoms share the space.", "Our own script averages the atoms' charges, and gives any maximum of the density on a bond between two like atoms of a non-metal or metalloid to those atoms.", "Electrons between the atoms, as in an electride, count as an atom's unless the density has a maximum there."], "structure": {"cell": {"a": 4.003, "c": 14.572}, "sites": [["Ba", "1a", 0, 0, 0], ["Sr", "1a", 0, 0, 0.261], ["Sr", "1b", 0.5, 0.5, 0.4947], ["Sr", "1b", 0.5, 0.5, 0.7502], ["Zn", "1a", 0, 0, 0.6234], ["Zn", "1b", 0.5, 0.5, 0.138]], "relaxed_in": "r²SCAN", "starting_structure": "a calculated one from the Open Quantum Materials Database"}, "values": {"mean_charges_e": {"Ba": 0.79, "Sr": 0.94, "Zn": -1.81}, "charges_of_unlike_sites_e": {"Sr1": 0.98, "Sr2": 0.97, "Sr3": 0.88, "Zn1": -1.88, "Zn2": -1.73}, "mean_basin_volumes_Å3": {"Ba": 39.3, "Sr": 31.9, "Zn": 49.2}}, "ground_state": {"method": "r²SCAN", "program": "our DFT code", "energy_above_hull_meV_per_atom": 9, "magnetic_order": "none"}, "run_times": {"this_property": ["Our DFT code, r²SCAN single point with Bader charges (6 atoms, 392 k-points): 30 s on 4 vCPUs (AMD EPYC)."]}}